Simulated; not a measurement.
{"formula": "NbS2Cl2", "space_group": "C2/m", "property": "Raman spectrum", "method": {"name": "harmonic modes at Γ, from force constants by displacements in r²SCAN+rVV10, and Born charges and Raman tensors by perturbation theory in r²SCAN, with Placzek's formula for a powder's areas at 532 nm and 300 K, off resonance", "program": "The DFT code, with our own scripts for the modes, their symmetries and their areas", "known_error": "In our tests on 40 insulators, half of 110 measured Raman lines were met within 1.4%, and nine in ten within 7%; the line of largest area was the one that is measured strongest in 8 of 10 crystals (whose spectra we took from memory), and no efficiency was set against a measured one."}, "notes": ["Strongest means of largest area. Widths aren't calculated, and a narrow line may stand taller.", "Only a few kinds of bond are examined in naming a mode's motion, so it may also stretch others.", "The remaining notes are on the crystal's structure and ground state.", "The gap in r²SCAN+rVV10 is typically 20 to 30% too narrow, by our tests."], "caution": "Some of these results are doubtful; see the notes after them.", "values": {"lines_allowed_by_symmetry": 15, "strongest_line_cm-1": 599, "strongest_line_percent_of_area": 38, "strongest_line_efficiency_1e-9_per_cm_per_sr": 1200, "total_efficiency_1e-9_per_cm_per_sr": 3000, "lines": [{"frequency_cm-1": 95, "symmetry": "Ag", "area_percent_of_strongest": 17, "kinetic_energy_and_motion": "S 56%, Cl 44%"}, {"frequency_cm-1": 136, "symmetry": "Bg", "area_percent_of_strongest": "<1", "kinetic_energy_and_motion": "Cl 44%, Nb 30%, S 27%"}, {"frequency_cm-1": 150, "symmetry": "Bg", "area_percent_of_strongest": 1, "kinetic_energy_and_motion": "S 44%, Nb 36%, Cl 19%"}, {"frequency_cm-1": 155, "symmetry": "Ag", "area_percent_of_strongest": 10, "kinetic_energy_and_motion": "Cl 58%, S 42%"}, {"frequency_cm-1": 174, "symmetry": "Bg", "area_percent_of_strongest": "<1", "kinetic_energy_and_motion": "Cl 40%, S 32%, Nb 29%"}, {"frequency_cm-1": 214, "symmetry": "Ag", "area_percent_of_strongest": 9, "kinetic_energy_and_motion": "Cl 69%, S 16%; stretches Nb–Cl"}, {"frequency_cm-1": 242, "symmetry": "Ag", "area_percent_of_strongest": 2, "kinetic_energy_and_motion": "Cl 64%, Nb 20%, S 16%"}, {"frequency_cm-1": 244, "symmetry": "Bg", "area_percent_of_strongest": 3, "kinetic_energy_and_motion": "Cl 97%; stretches Nb–Cl"}, {"frequency_cm-1": 255, "symmetry": "Bg", "area_percent_of_strongest": 2, "kinetic_energy_and_motion": "Cl 80%, S 16%"}, {"frequency_cm-1": 283, "symmetry": "Ag", "area_percent_of_strongest": 20, "kinetic_energy_and_motion": "Cl 63%, S 24%; stretches Nb–Cl"}, {"frequency_cm-1": 306, "symmetry": "Ag", "area_percent_of_strongest": 18, "kinetic_energy_and_motion": "S 99%; turns S₂ groups"}, {"frequency_cm-1": 314, "symmetry": "Bg", "area_percent_of_strongest": 12, "kinetic_energy_and_motion": "Nb 48%, S 39%; stretches Nb–S and Nb–Cl"}, {"frequency_cm-1": 335, "symmetry": "Ag", "area_percent_of_strongest": 52, "kinetic_energy_and_motion": "Nb 50%, S 49%; stretches Nb–S"}, {"frequency_cm-1": 336, "symmetry": "Bg", "area_percent_of_strongest": 17, "kinetic_energy_and_motion": "Nb 52%, S 40%; stretches Nb–S"}, {"frequency_cm-1": 599, "symmetry": "Ag", "area_percent_of_strongest": 100, "kinetic_energy_and_motion": "S 99%; stretches S–S"}], "optical_modes_by_where_symmetry_allows_them": {"Raman": "8Ag + 7Bg", "infrared": "5Au + 7Bu"}, "mean_electronic_permittivity": 5.14}, "structure": {"cell": {"a": 6.258, "b": 11.107, "c": 6.666, "beta": 110.84}, "sites": [["Nb", "4g", 0, 0.129, 0], ["S", "4i", 0.1513, 0, 0.326], ["S", "4i", 0.3448, 0, 0.1413], ["Cl", "8j", 0.2235, 0.2075, 0.769]], "relaxed_in": "r²SCAN+rVV10", "starting_structure": "a measured one from the Crystallography Open Database"}, "ground_state": {"method": "r²SCAN+rVV10", "program": "dft", "energy_above_hull_meV_per_atom": 0, "magnetic_order": "none"}, "notes_on_the_results": {"notes": ["In the vibration at 599 cm⁻¹, with the largest move of an atom taken as 0.1 Å, the first-order changes of length include +0.20 Å for S–S (2.01 Å long) and +0.05 Å for Nb–S (2.48 to 2.49 Å long).", "For the three strongest lines, the sites with at least 15% of the kinetic energy are: S2 (51%) and S1 (48%) in the Ag line at 599 cm⁻¹; Nb (50%), S2 (26%) and S1 (23%) in the Ag line at 335 cm⁻¹; Cl (63%) in the Ag line at 283 cm⁻¹. An element's sites are numbered in the structure's order.", "With a least direct gap of only 1.64 eV in r²SCAN+rVV10, the Raman strengths are rough, and in our test a gap of 1.2 eV gave ZnO the wrong strongest line. They grow fast as a gap narrows, so any error in the gap shows in them, and a laser of 2.33 eV that is near the real gap, or above it, gives other strengths, by resonance.", "A separate calculation of its harmonic spectrum, by frozen waves, found no imaginary mode at its own wavevectors."]}, "run_times": {"this_property": ["r²SCAN+rVV10 finite-difference Γ-point phonons with their ground state (10 atoms, 80 k-points): 3.8 min on 4 vCPUs (Intel Xeon Platinum 8259CL).", "r²SCAN DFPT permittivity and Born charges with their ground state (10 atoms, 80 k-points, further k-points of its own for the field's response): 7 s on 16 vCPUs (AMD EPYC).", "r²SCAN DFPT Raman tensors and χ⁽²⁾ with their ground state (10 atoms, 4×4×4 k-mesh, further k-points of its own for the field's response): 79 s on 16 vCPUs (Intel Xeon).", "Together these used 38 vCPU-minutes."]}}